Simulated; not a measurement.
{"formula": "MgCoSi", "space_group": "P4/nmm", "property": "relaxed structure and formation energy", "method": {"name": "r²SCAN", "program": "dft", "known_error": "On alloys and other crystals with few anions or none in our tests, it missed measured formation enthalpies by 0.05 eV per atom and volumes by 1.5% on average. Its competing phases and elements may have used any of our builds. Put on one zero, their energies agreed within 0.13 meV per atom in nine of ten, but about one magnetic run in fifty ended in another state."}, "notes": ["A learned potential took the relaxation's first steps, and DFT finished it. No distortion of lower symmetry was looked for, except any that an order of spins or orbitals brings, so the crystal may be unstable against one.", "The hull is built from a list of measured and predicted phases of these elements, in the same method. Most of those were relaxed by a learned potential and then loosely by DFT, which in a few left the potential's cell as it was.", "In our tests the cohesive energies of 22 transition metals missed by 0.4 eV per atom on average, and a compound carries its elements' errors in proportion.", "The states at the Fermi level are averaged over about 0.1 eV.", "The formation energy is relative to hcp Mg, ferromagnetic fcc Co (lower in r²SCAN than its usual form) and diamond Si.", "Our list of phases has no other structure of this formula, so none was compared.", "r²SCAN puts the magnetic metals Cr, Fe and Co too low in energy beside many of their compounds, so one that has been made can seem unstable, most of all where that element is among its competing phases. In our tests, the formation energies of CoSb, Co₂P, Zr₂Co, HfCo₂, FeGe, FeSi and Cr₃Si lay about 0.1 to 0.2 eV per atom above measured ones, but those of Pt's alloys with Cr or Fe (CrPt₃, FePt, FePt₃ and Fe₃Pt) lay about as far below."], "values": {"formation_energy_eV_per_atom": -0.318, "energy_above_hull_meV_per_atom": 1, "cohesive_energy_eV_per_atom": 4.02, "band_gap_eV": 0.0, "states_at_fermi_level_per_eV_per_atom": 0.39, "unenhanced_sommerfeld_coefficient_mJ_per_K2_per_mol_of_atoms": 0.93, "density_g_per_cm3": 4.26, "volume_Å3_per_atom": 14.45, "magnetic_order": "none", "dimensions_of_bonding": 3, "is_polar": false, "nearest_neighbours_Å": {"Co–Si": 2.28, "Mg–Co": 2.75}, "neighbours": {"Mg": "4 Co at 2.75 Å, 5 Si (4 at 2.77 and 1 at 2.80 Å) and 4 Mg at 3.39 Å [1 more Si at 3.25 Å]", "Co": "4 Si at 2.28 Å, 4 Co at 2.68 Å and 4 Mg at 2.75 Å", "Si": "4 Co at 2.28 Å and 5 Mg (4 at 2.77 and 1 at 2.80 Å) [1 more Mg at 3.25 Å]"}, "shortest_distances_of_other_pairs_Å": {"Si–Si": 3.68}, "lowest_mixture_of_other_formulas": [{"formula": "CoSi", "space_group": "P2_13", "share_of_atoms": 0.667, "formation_energy_eV_per_atom": -0.479, "structure_is_from": "the Materials Project"}, {"formula": "Mg", "share_of_atoms": 0.333}], "energy_above_that_mixture_meV_per_atom": 1}, "structure": {"origin_choice": 2, "cell": {"a": 3.785, "c": 6.055}, "sites": [["Mg", "2c", 0.25, 0.25, 0.3285], ["Co", "2a", 0.75, 0.25, 0], ["Si", "2c", 0.25, 0.25, 0.7914]], "relaxed_in": "r²SCAN", "before_relaxation": {"source": "a calculated one from the Alexandria database", "space_group": "P4/nmm", "origin_choice": 2, "cell": {"a": 3.819, "c": 6.089}, "sites": [["Mg", "2c", 0.25, 0.25, 0.331], ["Co", "2a", 0.75, 0.25, 0], ["Si", "2c", 0.25, 0.25, 0.7906]]}}, "notes_on_the_results": {"notes": ["The relaxed crystal is itself among the listed phases, one built by analogy with a form of MgCoGe.", "No lower state came from starting with parallel or opposed spins."]}, "run_times": {"relaxation_and_ground_state": ["The learned potential PET-OMat, first guess at the structure, which DFT may not use (6 atoms): 11 s on 4 vCPUs (AMD EPYC).", "r²SCAN single point, 13 runs: from 6 s (6 atoms, 384 k-points, light settings) to 14 s (12 atoms, 200 k-points, spin-polarised, light settings) on 4 vCPUs (AMD EPYC), summing to 2.0 min.", "r²SCAN single point (12 atoms, 250 k-points, spin-polarised, light settings): 9 s on 16 vCPUs (AMD EPYC).", "r²SCAN relaxation (6 atoms, 400 k-points, 6 steps): 11 s on 4 vCPUs (AMD EPYC).", "r²SCAN single point with band energies (6 atoms, 512 k-points, bands at 233 k-points): 15 s on 4 vCPUs (AMD EPYC).", "Together these used 13 vCPU-minutes."]}}